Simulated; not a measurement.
{"formula": "Sr3Fe2GeO9", "space_group": "P-3m1", "property": "plasma frequency and Fermi velocity", "method": {"name": "r²SCAN+U (U = 2.5 eV on Fe)", "program": "The DFT code and BoltzTraP2 26.3.1", "known_error": "In our tests on 28 metals, its plasma frequencies missed the measured ones by 13% in the median and were mostly too high, most of all in the magnets Fe and FeSn, at 1.7 and 2.6 times the measured."}, "notes": ["BoltzTraP2 interpolated the bands from 131 irreducible k-points. The sums over the Fermi surface are at 300 K, without spin–orbit coupling. The plasma frequency is Drude's, unscreened. All electrons are taken to have one mean free path λ, which isn't calculated. Correlations that make electrons heavier are left out.", "These figures depend on the U, and this method can leave a real Mott insulator metallic.", "These are the figures of the magnetic order that is given, and can change much with that order.", "The remaining notes are on the crystal's structure and ground state.", "r²SCAN+U can choose the wrong magnetic order, or give one to a crystal that really has none."], "caution": "The crystal's structure or ground state is in some doubt; see the notes after the results.", "values": {"plasma_frequency_eV": 1.82, "rms_fermi_velocity_1e5_m_per_s": 2.67, "resistivity_times_mean_free_path_1e-16_ohm_m2": 49.8, "lowest_plasma_frequency_eV": 1.73, "highest_plasma_frequency_eV": 1.86, "resistivity_times_mean_free_path_along_best_axis_1e-16_ohm_m2": 48.9, "resistivity_times_mean_free_path_along_worst_axis_1e-16_ohm_m2": 51.9, "spin_polarisation_of_current_percent": 63}, "structure": {"cell": {"a": 5.436, "c": 6.646}, "sites": [["Sr", "1a", 0, 0, 0], ["Sr", "2d", "1/3", "2/3", 0.3337], ["Fe", "2d", "1/3", "2/3", 0.8305], ["Ge", "1b", 0, 0, 0.5], ["O", "3e", 0.5, 0, 0], ["O", "6i", 0.1643, 0.8357, 0.6641]], "relaxed_in": "r²SCAN+U (U = 2.5 eV on Fe)", "starting_structure": "a calculated one from the Alexandria database"}, "ground_state": {"method": "r²SCAN+U", "program": "dft", "energy_above_hull_meV_per_atom": 34, "magnetic_order": "ferromagnetic"}, "notes_on_the_results": {"notes": ["The plasma frequency is 1.86 eV in the ab plane and 1.73 along c, with a root mean square of 1.82.", "The resistivity times λ is 48.9 × 10⁻¹⁶ Ω m² in the ab plane and 51.9 along c, with a harmonic mean of 49.8.", "The mean plasma frequency is 1.64 eV for the majority spin and 0.78 eV for the minority spin, which add in squares. In these sums the two spins have 0.05 and 0.15 states per eV and atom, with root-mean-square velocities of 4.65 and 1.34 × 10⁵ m/s. With one relaxation time, the current's spin polarisation is 63%, in favour of the majority spin.", "The remaining notes are on the crystal's structure and ground state.", "The crystal comes out as a metal with its U, which suits insulators: a U favours moments, and an order of charges or orbitals that would open a gap can be missed."]}, "run_times": {"this_property": ["r²SCAN+U single point with band energies, 3 runs (15 atoms, 486 k-points, spin-polarised): from 11 s (bands at 60 k-points) to 34 s (bands at 320 k-points) on 16 vCPUs (AMD EPYC), summing to 64 s.", "BoltzTraP2, band interpolation and Boltzmann transport, 2 runs (15 atoms, 11 bands): 6 s (60 irreducible k-points) and 6 s (131 irreducible k-points) on 4 vCPUs (AMD EPYC).", "Together these used 18 vCPU-minutes."]}}